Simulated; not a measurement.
{"formula": "HgZnSe2", "space_group": "Cm", "property": "band gap", "method": {"name": "HSE06, without phonons or spin–orbit coupling, but for the values that name the coupling", "program": "dft"}, "notes": ["The change that spin–orbit coupling makes to the gap is from HSE06 made self-consistent with it.", "In our tests on 16 gaps under 4 eV, HSE06 with the coupling was 0.2 eV narrower than measured on average, and it can be 1 eV narrower in an ionic crystal."], "caution": "The crystal's structure or ground state is in some doubt; see the notes after the results.", "values": {"band_gap_eV": 0.9, "gap_type": "direct", "valence_top_at": "Γ", "conduction_bottom_at": "Γ", "least_direct_gap_eV": 0.9, "band_gap_with_spin_orbit_eV": 0.81, "least_direct_gap_with_spin_orbit_eV": 0.81}, "structure": {"cell": {"a": 13.765, "b": 4.132, "c": 7.256, "beta": 99.46}, "sites": [["Hg", "2a", 0, 0, 0], ["Hg", "2a", 0.2434, 0, 0.7274], ["Zn", "2a", 0.4919, 0, 0.4795], ["Zn", "2a", 0.7481, 0, 0.2386], ["Se", "2a", 0.1958, 0, 0.0671], ["Se", "2a", 0.4384, 0, 0.7828], ["Se", "2a", 0.6714, 0, 0.5196], ["Se", "2a", 0.9282, 0, 0.3168]], "relaxed_in": "r²SCAN+rVV10", "starting_structure": "a calculated one from the Alexandria database"}, "ground_state": {"method": "r²SCAN+rVV10", "program": "dft", "energy_above_hull_meV_per_atom": 23, "band_gap_eV": 0.36, "band_gap_with_spin_orbit_eV": 0.29, "magnetic_order": "none"}, "notes_on_the_results": {"notes": ["The coupling changes the ground state's gap, and its direct gaps on average, by so little that the bands are taken not to be inverted by it.", "The remaining notes are on the crystal's structure and ground state.", "Another structure of this formula, one from Alexandria in space group I-42d, lies 6 meV per atom below the crystal."], "on_the_method": {"known_error": "In our tests on 27 semiconductors to which it gave under 1 eV, HSE06 missed the measured gap by 0.2 eV on average."}}, "run_times": {"this_property": ["HSE06 single point with band energies, 2 runs (8 atoms, bands at 1 k-point): 32 s (36 k-points) and 56 s (80 k-points) on 16 vCPUs (AMD EPYC).", "HSE06 single point (8 atoms, 48 k-points): 23 s on 16 vCPUs (AMD EPYC).", "HSE06+SOC single point (8 atoms, 48 k-points): 2.1 min on 16 vCPUs (AMD EPYC).", "HSE06+SOC single point with band energies (8 atoms, 48 k-points, bands at 5 k-points): 3.1 min on 32 vCPUs (AMD EPYC).", "Together these used 2.7 vCPU-hours."]}}